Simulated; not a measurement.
{"formula": "BaCuGe", "space_group": "P-6m2", "property": "orbital make-up of the electronic states", "method": {"name": "r²SCAN, with Löwdin's projections of the states", "program": "our DFT code", "known_error": "In our tests on 61 crystals, our DFT code and VASP agreed within 0.05 eV on a centre and 1 point on a share nine times in ten, but another choice of orbitals often changes a share by 10 to 60% of itself, and typically moves a centre by 0.1 eV, or by 0.3 for an early metal's d and 0.7 for a metal's p."}, "notes": ["Our DFT code projects the states on free atoms' orbitals, made orthogonal by Löwdin's method, and our own script averages over energy, so counts and shares are approximate.", "A shell's centre is the mean energy of the middle 80% of its filled states, over all its element's atoms, and its marks are the means around their 10% and 90% points. Its count includes its share of the bonds, so a formally empty shell has one too.", "Energies are from the Fermi level, and states are counted down to −12 eV, or −17 for Ba 5p, Ge 4s and Ge 4p. A shell may have gaps between its marks, so its centre is a mean and needn't be a level. Weight in a distant band can pull a mark far out, and the centre too.", "Densities of states are of both spins, and are converged to about 5%, except beside narrow peaks and in dips. Those at the Fermi level are averaged over about 0.1 eV, so beside a steep edge they take in its tail.", "The rest of the states lies in shells that aren't named, such as most elements' outer s, or in no orbital, as between the atoms. Most metals' empty p shells aren't projected on, so their neighbours' counts and shares take in part of that weight.", "The empty d shell of Ba is projected on for the shares, and not for the counts.", "The d shell of Ba is wide enough to take in part of the neighbours' states, so its weight at the Fermi level can be too high.", "These states are calculated without spin–orbit coupling, which would split Ba 5p."], "caution": "The crystal's structure or ground state is in some doubt; see the notes after the results.", "values": {"filled_shells": {"Ba 5p": {"electrons_per_atom": 6.0, "centre_eV": -13.33, "lower_mark_eV": -13.7, "upper_mark_eV": -12.9}, "Cu 3d": {"electrons_per_atom": 9.7, "centre_eV": -2.76, "lower_mark_eV": -3.3, "upper_mark_eV": -2.2}, "Ge 4s": {"electrons_per_atom": 1.7, "centre_eV": -7.89, "lower_mark_eV": -8.6, "upper_mark_eV": -4.2}, "Ge 4p": {"electrons_per_atom": 3.8, "centre_eV": -1.58, "lower_mark_eV": -3.9, "upper_mark_eV": -0.1}}, "states_at_the_fermi_level_per_eV_per_atom": 0.7, "mean_states_per_eV_per_atom_in_ranges_from_the_fermi_level": {"−1.5 to 0 eV": 0.74, "−0.3 to 0 eV": 1.2, "0 to 0.3 eV": 0.38, "0 to 1.5 eV": 0.47}, "shares_at_the_fermi_level_percent": {"Ge 4p": 58, "Ba 5d": 23, "Cu 3d": 12, "Ge 4s": 1, "the rest": 6}, "states_at_the_fermi_level_per_eV_per_atom_of_its_element": {"Ba 5d": 0.47, "Cu 3d": 0.25, "Ge 4s": 0.021, "Ge 4p": 1.22}}, "structure": {"cell": {"a": 4.236, "c": 5.013}, "sites": [["Ba", "1a", 0, 0, 0], ["Cu", "1d", "1/3", "2/3", 0.5], ["Ge", "1f", "2/3", "1/3", 0.5]], "relaxed_in": "r²SCAN", "starting_structure": "a guess, made by putting other elements into a known structure and scaling its cell"}, "ground_state": {"method": "r²SCAN", "program": "our DFT code", "energy_above_hull_meV_per_atom": 67, "magnetic_order": "none"}, "notes_on_the_results": {"notes": ["Within 1.5 eV of the Fermi level the density of states, per eV and atom and averaged over about 0.1 eV, is highest (1.33) at −0.15 eV. It stays above half of that from −0.88 to +0.03 eV. Within 1.5 eV of the Fermi level it is lowest (0.20) at +0.75 eV.", "The remaining notes are on the crystal's structure and ground state.", "The crystal's relaxation moved far from the starting structure.", "Another structure of this formula, one from Alexandria in space group P2_13, lies 26 meV per atom below the crystal."]}, "run_times": {"this_property": ["Our DFT code, r²SCAN single point with density of states, 2 runs (3 atoms, 700 k-points, 4,212-point k-mesh for the density of states): 48 to 49 s each on 4 vCPUs (Intel Xeon).", "Of these, the runs added for the analysis of the shells (methods run: r²SCAN) used 3.2 vCPU-minutes.", "Of these, the runs added for the analysis of the Fermi level (methods run: r²SCAN) used 3.3 vCPU-minutes.", "A calculation may also rest on runs that weren't added for it."]}}